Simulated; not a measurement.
{"formula": "Al8SiO14", "space_group": "Pmc2_1", "property": "band gap", "method": {"name": "HSE06, without phonons or spin–orbit coupling, but for the values that name the coupling", "program": "dft"}, "structure": {"cell": {"a": 2.938, "b": 7.688, "c": 22.99}, "sites": [["Al", "2a", 0, -0.003, 0], ["Al", "2a", 0, 0.0632, 0.1306], ["Al", "2a", 0, 0.1047, 0.7964], ["Al", "2a", 0, 0.4414, 0.6987], ["Al", "2a", 0, 0.4845, 0.825], ["Al", "2b", 0.5, 0.2684, 0.5858], ["Al", "2b", 0.5, 0.2302, 0.2442], ["Al", "2b", 0.5, 0.2459, 0.9108], ["Si", "2a", 0, 0.3737, 0.0292], ["O", "2a", 0, 0.1611, 0.8708], ["O", "2a", 0, 0.1587, 0.1964], ["O", "2a", 0, 0.2028, 0.5352], ["O", "2a", 0, 0.1802, 0.0597], ["O", "2a", 0, 0.3202, 0.7657], ["O", "2a", 0, 0.3447, 0.6295], ["O", "2a", 0, 0.3165, 0.2896], ["O", "2a", 0, 0.3426, 0.9605], ["O", "2b", 0.5, 0.0059, 0.2797], ["O", "2b", 0.5, 0.0523, 0.6199], ["O", "2b", 0.5, 0.0488, 0.964], ["O", "2b", 0.5, 0.4492, 0.8653], ["O", "2b", 0.5, 0.4409, 0.2008], ["O", "2b", 0.5, 0.4699, 0.0471]], "relaxed_in": "r²SCAN", "starting_structure": "a calculated one from the Materials Project"}, "values": {"band_gap_eV": 5.12, "gap_type": "direct", "valence_top_at": "Γ", "conduction_bottom_at": "Γ", "least_direct_gap_eV": 5.12, "band_gap_with_spin_orbit_eV": 5.12}, "ground_state": {"method": "r²SCAN", "program": "dft", "energy_above_hull_meV_per_atom": 104, "band_gap_eV": 4.04, "magnetic_order": "none"}, "notes_on_the_results": {"notes": ["Spin–orbit coupling doesn't change the gap in r²SCAN on this structure, and so is taken not to change HSE06's."], "on_the_method": {"known_error": "In our tests on crystals other than halides to which it gave 4 to 6 eV, HSE06 missed 14 measured band gaps by 0.4 eV on average, nearly always too narrow, and 28 edges of absorption by as much, either way."}}, "run_times": {"this_property": ["HSE06 single point with band energies (46 atoms, 21 k-points, bands at 3 k-points): 33 s on 16 vCPUs (AMD EPYC).", "r²SCAN+SOC single point with band energies (46 atoms, 24 k-points, with a search for the band edges over many further k-points): 3.0 min on 16 vCPUs (AMD EPYC).", "Together these used 57 vCPU-minutes.", "Of these, the runs added for a study of the band edges with spin–orbit coupling (methods run: r²SCAN+SOC) used 49 vCPU-minutes.", "A calculation may also rest on runs that weren't added for it."]}}